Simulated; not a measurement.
{"formula": "Fe3Ga2", "space_group": "R-3m", "property": "orbital make-up of the electronic states", "method": {"name": "r²SCAN, with Löwdin's projections of the states", "program": "our DFT code", "known_error": "In our tests on 61 crystals, our DFT code and VASP agreed within 0.05 eV on a centre and 1 point on a share nine times in ten, but another choice of orbitals often changes a share by 10 to 60% of itself, and typically moves a centre by 0.1 eV, or by 0.3 for an early metal's d and 0.7 for a metal's p."}, "notes": ["Our DFT code projects the states on free atoms' orbitals, made orthogonal by Löwdin's method, and our own script averages over energy, so counts and shares are approximate.", "A shell's centre is the mean energy of the middle 80% of its filled states, over all its element's atoms, and its marks are the means around their 10% and 90% points. Its count includes its share of the bonds, so a formally empty shell has one too.", "Energies are from the Fermi level, and states are counted down to −12 eV, or −17 for Ga 4s and Ga 4p. A shell may have gaps between its marks, so its centre is a mean and needn't be a level. Weight in a distant band can pull a mark far out, and the centre too.", "Densities of states are of both spins, and are converged to about 5%, except beside narrow peaks and in dips. Those at the Fermi level are averaged over about 0.1 eV, so beside a steep edge they take in its tail.", "The rest of the states lies in shells that aren't named, such as most elements' outer s, or in no orbital, as between the atoms. Most metals' empty p shells aren't projected on, so their neighbours' counts and shares take in part of that weight.", "The remaining notes are on the crystal's structure and ground state.", "r²SCAN puts the magnetic metals Cr, Fe and Co too low in energy beside many of their compounds, so one that has been made can seem unstable, most of all where that element is among its competing phases.", "r²SCAN can give a metal moments that are too large, or that the real one lacks, and can choose the wrong order."], "values": {"filled_shells": {"Fe 3d": {"electrons_per_atom": 6.8, "centre_eV": -2.42, "lower_mark_eV": -4.4, "upper_mark_eV": -0.7}, "Ga 4s": {"electrons_per_atom": 1.3, "centre_eV": -6.57, "lower_mark_eV": -9.2, "upper_mark_eV": -2.3}, "Ga 4p": {"electrons_per_atom": 2.3, "centre_eV": -3.33, "lower_mark_eV": -7.4, "upper_mark_eV": -0.8}}, "states_at_the_fermi_level_per_eV_per_atom": 0.48, "mean_states_per_eV_per_atom_in_ranges_from_the_fermi_level": {"−1.5 to 0 eV": 0.86, "−0.3 to 0 eV": 0.63, "0 to 0.3 eV": 0.38, "0 to 1.5 eV": 0.54}, "shares_at_the_fermi_level_percent": {"Fe 3d": 73, "Ga 4p": 18, "Ga 4s": 3, "the rest": 6}, "states_at_the_fermi_level_per_eV_per_atom_of_its_element": {"Fe 3d": 0.58, "Ga 4s": 0.03, "Ga 4p": 0.22}}, "structure": {"cell": {"a": 5.002, "c": 18.969}, "sites": [["Fe", "18h", 0.1651, 0.8349, 0.4435], ["Ga", "6c", 0, 0, 0.1039], ["Ga", "6c", 0, 0, 0.3317]], "relaxed_in": "r²SCAN", "starting_structure": "a calculated one, made by putting other elements into a structure from the Materials Project or the Crystallography Open Database and relaxing it with the learned potential PET-OMat"}, "ground_state": {"method": "r²SCAN", "program": "our DFT code", "energy_above_hull_meV_per_atom": 64, "magnetic_order": "ferromagnetic"}, "notes_on_the_results": {"notes": ["Within 1.5 eV of the Fermi level the density of states, per eV and atom and averaged over about 0.1 eV, is highest (1.26) at −1.35 eV. Within 1.5 eV of the Fermi level it is lowest (0.36) at +0.20 eV.", "The remaining notes are on the crystal's structure and ground state.", "Another structure of this formula, one from Alexandria in space group R-3m too but with its atoms arranged differently, lies 15 meV per atom below the crystal."]}, "run_times": {"this_property": ["Our DFT code, r²SCAN single point with density of states (10 atoms, 9×9×9 k-mesh, 16×16×16 k-mesh for the density of states, spin-polarised): 54 s on 16 vCPUs (AMD EPYC)."]}}